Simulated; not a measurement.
{"formula": "LuCuO2", "space_group": "R-3m", "property": "lattice thermal conductivity", "of": {"temperature_K": 600}, "method": {"name": "the phonons' Boltzmann equation with three-phonon, four-phonon and isotope scattering, and wave-like tunnelling between branches, on forces from r²SCAN", "program": "The DFT code, phono3py 4.13 and FourPhonon 1.3, with our own scripts for the force constants", "known_error": "In our test of r²SCAN near 300 K on 44 crystals that are bonded in three dimensions, it lay typically 13% above single crystals' measured values and 50% above polycrystals', and one in ten was off by a factor of 2."}, "notes": ["The crystal is taken as perfectly ordered, and any mixing of its elements on one kind of site, as in a solid solution, would usually lower the conductivity, and greatly if their masses differ widely.", "The conductivity is a mean over directions, for the perfect lattice as it is at 0 K, whether or not that survives to this temperature.", "The force constants were fitted to the forces in 108 randomly displaced supercells, with Born charges found by perturbation theory with r²SCAN.", "The strongest bonds set the cubic forces' share, which says little of a loosely held atom.", "The carriers' medians are weighted by the heat that each mode carries, and that of the free path needn't be the product of the other two. These medians follow whichever modes still carry the heat, so more scattering can raise them.", "Branches are counted from the lowest at each wavevector.", "The phonons' mesh has 3,249 wavevectors, and a listed mode's share of the heat is that of all its equivalent wavevectors together. The modes nearest Γ also stand for the longer waves that the mesh misses, so their shares, and those of the lowest frequencies, depend on the mesh. The four-phonon rates are sampled at random, so the lifetime and share of a mode that is scattered mostly that way can be far off.", "Tunnelling between branches is in the conductivity, and is left out of the shares of the heat and of the medians.", "Wavevectors q are in the reciprocal axes of the conventional cell.", "The remaining notes are on the crystal's structure and ground state.", "r²SCAN binds monovalent Cu in oxides too weakly against divalent Cu and the metal, by about 0.1 eV for each Cu atom in our test against measurement. So it makes Cu₂O unstable against CuO and Cu, though the real one is stable.", "r²SCAN puts Cu's and Ag's filled d levels too high, so such a compound's gap is typically 0.8 to 1.5 eV too narrow, and can close."], "caution": "Some of these results are doubtful; see the notes after them.", "structure": {"cell": {"a": 3.427, "c": 17.074}, "sites": [["Lu", "3a", 0, 0, 0], ["Cu", "3b", 0, 0, 0.5], ["O", "6c", 0, 0, 0.3937]], "relaxed_in": "r²SCAN", "starting_structure": "a calculated one, made by putting other elements into a structure from the Materials Project or the Crystallography Open Database and relaxing it with the learned potential PET-OMat"}, "values": {"conductivity_W_per_m_K": 8.3, "conductivity_by_axis_W_per_m_K": {"a": 7.9, "b": 7.9, "c": 9.1}, "isotopically_pure_conductivity_W_per_m_K": 8.3, "conductivity_in_100_nm_grains_W_per_m_K": 5.1, "conductivity_by_axis_within_one_100_nm_grain_W_per_m_K": {"a": 5.0, "b": 5.0, "c": 5.3}, "frequency_below_which_heat_is_carried_in_100_nm_grains_cm-1": {"50%": 62, "90%": 169}, "percent_of_heat_by_the_lowest_three_branches_in_100_nm_grains": 76, "lattice_thermal_diffusivity_mm2_per_s": 3.1, "isochoric_heat_capacity_MJ_per_m3_K": 2.7, "heat_carriers": {"median_free_path_nm": 57, "median_speed_km_per_s": 2.8, "median_lifetime_ps": 18, "percent_of_heat_capacity_that_carries_half_the_heat": 0.84}, "frequency_below_which_heat_is_carried_cm-1": {"50%": 48, "90%": 137}, "percent_of_heat_by_frequency_cm-1": {"0 to 20": 7, "20 to 40": 25, "40 to 60": 33, "60 to 80": 13, "80 to 100": 6, "100 to 120": 3, "120 to 140": 3, "140 to 160": 2, "160 to 180": 2, "180 to 200": 1, "over 200": 5}, "percent_of_heat_by_branch": {"1": 27, "2": 33, "3": 24, "4": 4, "5": 7, "6": 1, "7 to 12": 4}, "modes_that_carry_the_most_heat": [{"branch": 3, "at": "q = (1/19, 0, 0)", "equivalent_wavevectors": 6, "frequency_cm-1": 30, "speed_km_per_s": 4.9, "lifetime_ps": 63, "percent_of_heat": 4.2}, {"branch": 3, "at": "q = (0, 1/19, 1/3)", "equivalent_wavevectors": 6, "frequency_cm-1": 46, "speed_km_per_s": 5.5, "lifetime_ps": 47, "percent_of_heat": 3.8}, {"branch": 3, "at": "q = (1/19, 0, 1/3)", "equivalent_wavevectors": 6, "frequency_cm-1": 45, "speed_km_per_s": 5.5, "lifetime_ps": 45, "percent_of_heat": 3.7}, {"branch": 2, "at": "q = (1/19, 0, 0)", "equivalent_wavevectors": 6, "frequency_cm-1": 17, "speed_km_per_s": 2.9, "lifetime_ps": 140, "percent_of_heat": 3.2}, {"branch": 3, "at": "q = (0, 0, 1/3)", "equivalent_wavevectors": 2, "frequency_cm-1": 42, "speed_km_per_s": 6.3, "lifetime_ps": 58, "percent_of_heat": 2.7}, {"branch": 2, "at": "q = (1/19, 1/19, 1/3)", "equivalent_wavevectors": 12, "frequency_cm-1": 35, "speed_km_per_s": 3.5, "lifetime_ps": 42, "percent_of_heat": 2.1}, {"branch": 3, "at": "q = (1/19, 1/19, 1/3)", "equivalent_wavevectors": 12, "frequency_cm-1": 57, "speed_km_per_s": 4.4, "lifetime_ps": 25, "percent_of_heat": 2.1}, {"branch": 2, "at": "q = (0, 1/19, 1/3)", "equivalent_wavevectors": 6, "frequency_cm-1": 27, "speed_km_per_s": 3.3, "lifetime_ps": 68, "percent_of_heat": 1.9}], "heat_capacity_weighted_anharmonic_linewidth_percent_of_frequency": 3.7, "cubic_forces_at_classical_thermal_displacements_percent_of_harmonic": 27, "four_phonon_percent_of_heat_carrying_phonons_scattering": 24, "tunnelling_percent_of_conductivity": 2}, "ground_state": {"method": "r²SCAN", "program": "dft", "energy_above_hull_meV_per_atom": 31, "magnetic_order": "none"}, "notes_on_the_results": {"notes": ["The conductivity would be 35% higher without four-phonon scattering, and 1% lower in the relaxation-time approximation.", "Our own correction for the longest sound waves, which phono3py's mesh samples poorly, gives 11% of the conductivity.", "The grains' walls are taken to scatter every phonon. The conductivity in grains includes 0.18 W/(m K) of tunnelling, which was calculated again with the walls' scattering added to the modes' widths. The values by axis within one grain include tunnelling.", "By the fitted force constants, the lowest optical mode at Γ is 113 cm⁻¹, moving the atoms mostly perpendicular to c, with 74% of its kinetic energy on Cu and 26% on Lu; and the lowest mode of the waves that double the cell, at q = (0, 0, 3/2), is 30 cm⁻¹, moving the atoms mostly perpendicular to c, with 86% of its kinetic energy on Lu and 14% on O. Under 40 cm⁻¹ the fit can be off by tens of cm⁻¹, and can hide a weak instability. A mode can be low because its atoms are heavy, so these shares needn't show which atom is held most loosely.", "A separate calculation of its harmonic spectrum, by frozen waves, found no imaginary mode at its own wavevectors."]}, "run_times": {"this_property": ["Drawing of randomly displaced supercells: 1 s on 4 vCPUs (AMD EPYC).", "r²SCAN single point, 112 runs: from 7 s (16 atoms, 2×2×2 k-mesh) to 39 s (32 atoms, 18 k-points) on 4 vCPUs (AMD EPYC), summing to 27 min.", "r²SCAN DFPT permittivity and Born charges with their ground state (4 atoms, 256 k-points, further k-points of its own for the field's response): 15 s on 4 vCPUs (AMD EPYC).", "phono3py and FourPhonon, phonon Boltzmann transport with three-phonon scattering and randomly sampled four-phonon processes, after a fit of force constants to given forces (4 atoms, 3,249 three-phonon q-points): 2.3 min on 16 vCPUs (AMD EPYC).", "Together these used 2.5 vCPU-hours."]}}